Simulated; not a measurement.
{"material": "amorphous Sc₂O₃", "defect": "C in place of O", "method": "These results are calculated by density functional theory, in the hybrid HSE06 unless a key names another functional. The film is modelled by 6 periodic cells, with no surface, which were chosen from 11 for a low energy and a wide gap. First the learned potential PET-MAD-S 1.6 quenched them from the melt at about 300 K/ps, with springs to keep hot anions from pairing. r²SCAN then aged each by keeping whichever of over 100 local disturbances lowered it, and r²SCAN+rVV10 relaxed it to zero stress. Plain r²SCAN then relaxed its atoms once more. Each site is a random O atom of a cell. The film only relaxes about the defect, and isn't melted or annealed with it, so an impurity that was there during growth may be bonded otherwise. Our plane-wave PAW DFT code relaxed each charge at fixed volume and spin, first in r²SCAN (500 eV) from distorted starts and from the neighbouring charges' structures, and then in HSE06 (450 eV) from the best of those, at Γ. Spin–orbit coupling and zero-point motion are left out. Charged cells have Kumagai and Oba's correction, and vertical levels that of Gake et al., both in our own code, with the film's dielectric constants from perturbation theory in r²SCAN, at Γ in one to three of its cells.", "known_error": "In our tests, mostly on vacancies, H and main-group guests in oxides and nitrides, a site's thermodynamic level in HSE06 moved by 0.05 eV in VASP at the same structures (root mean square), by 0.2 in a cell four times as large, and by 0.2 with 60% more starts, which moved a mean of six sites by 0.1. Most hardly moved, and a few by 1 eV or more. Those starts moved HSE06's vertical levels by 0.4 eV, and formation energies in both HSE06 and r²SCAN by 0.2, apart from two sites in Si₃N₄. Where we compared them, HSE06's gaps of such cells lay from about 1.5 eV under measured ones (SiO₂ and AlN) to about 1 over (Nb₂O₅), so whether a level near an edge is in a real film's gap isn't settled.", "check_against_measurements": "In HSE06, eleven vertical levels in amorphous oxides were 0.9 eV from measured absorption, photoemission and detrapping energies (root mean square), which misses our bar of 0.6, though an absorption also has the attraction that these leave out. The error in a change was 1.2 eV, against 2.1 for predicting none. HSE06's thermodynamic levels in two silicate glasses failed against redox potentials in melts: under 80% of pairs were in order, and changes were worse than predicting none. A melt compensates each charge and these cells don't, and the errors follow the defect's charge, by about 1 eV for each unit.", "definitions": "A level is the Fermi level at which two relaxed charges are equal in energy, whatever barrier lies between them. A vertical level keeps the atoms of its first charge, and has no attraction between electron and hole. Each method's edges are its own highest filled and lowest empty levels of the same cell with nothing added. They can be tail states, and they and the film's own traps can lie on the miscoordinated atoms that a fast quench leaves. U is the level at which a charge gains an electron less that at which it loses one. It is given only at sites where every carrier is on or beside the defect, so its mean needn't be the difference of the mean levels. A carrier counts as spread if under about half of it lies in a sphere of 15 atoms' volume. So small a cell can't hold a shallow, hydrogen-like state. A state with no unpaired electron is spin-restricted. Each method has its own state of each charge, which is the lowest that it found, except that one with a spread carrier has to be 0.7 eV lower to count, and one with a carrier trapped elsewhere 0.5 eV. Charges that weren't tried can be lower, as the film itself can trap further carriers. A bond is any contact within 0.45 Å of the covalent radii's sum that no third atom bridges at over 80°. Formation energies have the Fermi level at the method's own valence edge, and exchange atoms with graphite and O₂ molecules. They leave out what the glass itself gained, where undoing the defect shows a gain.", "charges_tried": ["+2", "+1", "0", "−1", "−2"], "sites": 6, "levels": [{"charges": "+2/+1", "above_valence_edge_in_hse06_ev": {"mean": 3.09, "standard_deviation": 0.18, "sites": 6}, "below_conduction_edge_in_hse06_ev": {"mean": 2.4, "standard_deviation": 0.16, "sites": 6}, "above_valence_edge_by_site_in_hse06_ev": [2.99, 3.17, 3.04, 3.35, 2.83, 3.14], "above_valence_edge_in_r2scan_ev": {"mean": 2.21, "standard_deviation": 0.23, "sites": 6}}, {"charges": "+1/0", "above_valence_edge_in_hse06_ev": {"mean": 3.3, "standard_deviation": 0.26, "sites": 6}, "below_conduction_edge_in_hse06_ev": {"mean": 2.18, "standard_deviation": 0.24, "sites": 6}, "above_valence_edge_by_site_in_hse06_ev": [2.98, 3.5, 3.1, 3.64, 3.15, 3.43], "above_valence_edge_in_r2scan_ev": {"mean": 2.54, "standard_deviation": 0.2, "sites": 6}}, {"charges": "0/−1", "above_valence_edge_in_hse06_ev": {"mean": 3.52, "standard_deviation": 0.35, "sites": 6}, "below_conduction_edge_in_hse06_ev": {"mean": 1.97, "standard_deviation": 0.3, "sites": 6}, "above_valence_edge_by_site_in_hse06_ev": [3.8, 3.44, 3.46, 3.56, 2.92, 3.92], "above_valence_edge_in_r2scan_ev": {"mean": 2.65, "standard_deviation": 0.37, "sites": 6}, "notes_on_hse06": ["At 3 of the 6 sites neither charge is the lowest anywhere in the gap."]}, {"charges": "−1/−2", "above_valence_edge_in_hse06_ev": {"mean": 3.28, "standard_deviation": 0.27, "sites": 6}, "below_conduction_edge_in_hse06_ev": {"mean": 2.2, "standard_deviation": 0.18, "sites": 6}, "above_valence_edge_by_site_in_hse06_ev": [3.54, 3.46, 3.15, 3.25, 2.82, 3.49], "above_valence_edge_in_r2scan_ev": {"mean": 2.51, "standard_deviation": 0.28, "sites": 6}}, {"charges": "+2/0", "above_valence_edge_in_hse06_ev": {"mean": 3.19, "standard_deviation": 0.21, "sites": 6}, "below_conduction_edge_in_hse06_ev": {"mean": 2.29, "standard_deviation": 0.19, "sites": 6}, "above_valence_edge_by_site_in_hse06_ev": [2.99, 3.33, 3.07, 3.5, 2.99, 3.28], "above_valence_edge_in_r2scan_ev": {"mean": 2.37, "standard_deviation": 0.21, "sites": 6}}, {"charges": "+1/−1", "above_valence_edge_in_hse06_ev": {"mean": 3.41, "standard_deviation": 0.23, "sites": 6}, "below_conduction_edge_in_hse06_ev": {"mean": 2.08, "standard_deviation": 0.18, "sites": 6}, "above_valence_edge_by_site_in_hse06_ev": [3.39, 3.47, 3.28, 3.6, 3.04, 3.68], "above_valence_edge_in_r2scan_ev": {"mean": 2.59, "standard_deviation": 0.25, "sites": 6}, "notes_on_hse06": ["At 1 of the 6 sites neither charge is the lowest anywhere in the gap."]}, {"charges": "0/−2", "above_valence_edge_in_hse06_ev": {"mean": 3.4, "standard_deviation": 0.3, "sites": 6}, "below_conduction_edge_in_hse06_ev": {"mean": 2.08, "standard_deviation": 0.23, "sites": 6}, "above_valence_edge_by_site_in_hse06_ev": [3.67, 3.45, 3.31, 3.4, 2.87, 3.71], "above_valence_edge_in_r2scan_ev": {"mean": 2.58, "standard_deviation": 0.32, "sites": 6}}, {"charges": "+1/−2", "above_valence_edge_in_hse06_ev": {"mean": 3.37, "standard_deviation": 0.23, "sites": 6}, "below_conduction_edge_in_hse06_ev": {"mean": 2.12, "standard_deviation": 0.16, "sites": 6}, "above_valence_edge_by_site_in_hse06_ev": [3.44, 3.47, 3.24, 3.48, 2.96, 3.61], "above_valence_edge_in_r2scan_ev": {"mean": 2.57, "standard_deviation": 0.25, "sites": 6}}], "vertical_levels": [{"from_charge": "+2", "to_charge": "+1", "above_valence_edge_in_hse06_ev": {"mean": 4.21, "standard_deviation": 0.25, "sites": 3}, "below_conduction_edge_in_hse06_ev": {"mean": 1.29, "standard_deviation": 0.22, "sites": 3}, "above_valence_edge_by_site_in_hse06_ev": [null, 4.2, null, 4.47, 3.97, null], "notes_on_hse06": ["At 3 of the 6 sites there is no value, as a carrier lay away from the defect, the orbital nearest the gap wasn't the defect's, the changed state wasn't found on it, or a calculation failed. The mean leaves such sites out."]}, {"from_charge": "+1", "to_charge": "+2", "above_valence_edge_in_hse06_ev": {"mean": 1.7, "standard_deviation": 0.3, "sites": 6}, "below_conduction_edge_in_hse06_ev": {"mean": 3.78, "standard_deviation": 0.28, "sites": 6}, "above_valence_edge_by_site_in_hse06_ev": [1.32, 2.04, 1.47, 2.08, 1.62, 1.67]}, {"from_charge": "+1", "to_charge": "0", "above_valence_edge_in_hse06_ev": {"mean": 4.47, "standard_deviation": 0.33, "sites": 6}, "below_conduction_edge_in_hse06_ev": {"mean": 1.02, "standard_deviation": 0.34, "sites": 6}, "above_valence_edge_by_site_in_hse06_ev": [4.07, 4.55, 4.14, 4.98, 4.51, 4.57]}, {"from_charge": "0", "to_charge": "+1", "above_valence_edge_in_hse06_ev": {"mean": 1.96, "standard_deviation": 0.34, "sites": 6}, "below_conduction_edge_in_hse06_ev": {"mean": 3.53, "standard_deviation": 0.25, "sites": 6}, "above_valence_edge_by_site_in_hse06_ev": [1.88, 2.25, 1.76, 2.23, 1.41, 2.21]}, {"from_charge": "−1", "to_charge": "0", "above_valence_edge_in_hse06_ev": {"mean": 1.71, "standard_deviation": 0.34, "sites": 6}, "below_conduction_edge_in_hse06_ev": {"mean": 3.77, "standard_deviation": 0.23, "sites": 6}, "above_valence_edge_by_site_in_hse06_ev": [1.84, 2.26, 1.58, 1.66, 1.2, 1.74]}, {"from_charge": "−1", "to_charge": "−2", "above_valence_edge_in_hse06_ev": {"mean": 4.34, "standard_deviation": 0.44, "sites": 6}, "below_conduction_edge_in_hse06_ev": {"mean": 1.14, "standard_deviation": 0.31, "sites": 6}, "above_valence_edge_by_site_in_hse06_ev": [4.48, 5.05, 4.07, 4.3, 3.73, 4.43]}, {"from_charge": "−2", "to_charge": "−1", "above_valence_edge_in_hse06_ev": {"mean": 2.31, "standard_deviation": 0.25, "sites": 6}, "below_conduction_edge_in_hse06_ev": {"mean": 3.17, "standard_deviation": 0.18, "sites": 6}, "above_valence_edge_by_site_in_hse06_ev": [2.58, 2.37, 2.23, 2.23, 1.91, 2.55]}], "u_by_charge_in_hse06_ev": {"+1": {"mean": 0.22, "standard_deviation": 0.15, "sites": 6}, "0": {"mean": 0.22, "standard_deviation": 0.41, "sites": 6}, "−1": {"mean": -0.23, "standard_deviation": 0.16, "sites": 6}}, "states_in_hse06": [{"charge": "+2", "sites_by_where_its_carriers_lie": {"on or beside the defect": 6}, "sites_where_it_is_the_lowest_of_the_charges_tried_somewhere_in_the_gap": 6, "sites_by_unpaired_electrons": {"0": 4, "2": 2}, "sites_by_element_with_most_spin": {"C": 2}, "sites_with_a_new_bond_between_anions": {"C–O": 6}, "spin_on_the_added_C_where_the_state_has_unpaired_electrons": {"mean": 1.13, "standard_deviation": 0.04, "sites": 2}, "bonds_of_the_added_C": {"Sc": {"mean_number": 2.5, "mean_length_angstrom": 2.32}, "O": {"mean_number": 1.5, "mean_length_angstrom": 1.38}}, "formation_energy_in_r2scan_ev": {"mean": 3.84, "standard_deviation": 0.63, "sites": 6}}, {"charge": "+1", "sites_by_where_its_carriers_lie": {"on or beside the defect": 6}, "sites_where_it_is_the_lowest_of_the_charges_tried_somewhere_in_the_gap": 5, "sites_by_unpaired_electrons": {"1": 6}, "sites_by_element_with_most_spin": {"C": 6}, "sites_with_a_new_bond_between_anions": {"C–O": 6}, "spin_on_the_added_C_where_the_state_has_unpaired_electrons": {"mean": 0.59, "standard_deviation": 0.04, "sites": 6}, "bonds_of_the_added_C": {"Sc": {"mean_number": 3.2, "mean_length_angstrom": 2.34}, "O": {"mean_number": 1.0, "mean_length_angstrom": 1.36}}, "formation_energy_in_r2scan_ev": {"mean": 6.05, "standard_deviation": 0.57, "sites": 6}}, {"charge": "0", "sites_by_where_its_carriers_lie": {"on or beside the defect": 6}, "sites_where_it_is_the_lowest_of_the_charges_tried_somewhere_in_the_gap": 3, "sites_by_unpaired_electrons": {"0": 6}, "sites_with_a_new_bond_between_anions": {"C–O": 6}, "bonds_of_the_added_C": {"Sc": {"mean_number": 4.0, "mean_length_angstrom": 2.24}, "O": {"mean_number": 1.0, "mean_length_angstrom": 1.49}}, "formation_energy_in_r2scan_ev": {"mean": 8.59, "standard_deviation": 0.56, "sites": 6}}, {"charge": "−1", "sites_by_where_its_carriers_lie": {"on or beside the defect": 6}, "sites_where_it_is_the_lowest_of_the_charges_tried_somewhere_in_the_gap": 0, "sites_by_unpaired_electrons": {"1": 6}, "sites_by_element_with_most_spin": {"C": 6}, "spin_on_the_added_C_where_the_state_has_unpaired_electrons": {"mean": 0.72, "standard_deviation": 0.03, "sites": 6}, "bonds_of_the_added_C": {"Sc": {"mean_number": 4.5, "mean_length_angstrom": 2.25}}, "formation_energy_in_r2scan_ev": {"mean": 11.24, "standard_deviation": 0.48, "sites": 6}}, {"charge": "−2", "sites_where_it_is_the_lowest_of_the_charges_tried_somewhere_in_the_gap": 6, "sites_by_unpaired_electrons": {"0": 6}, "bonds_of_the_added_C": {"Sc": {"mean_number": 4.8, "mean_length_angstrom": 2.22}}, "formation_energy_in_r2scan_ev": {"mean": 13.75, "standard_deviation": 0.6, "sites": 6}}], "film": {"cells": 6, "atoms_in_a_cell": {"O": 63, "Sc": 42}, "atoms_of_all_its_cells_by_number_of_bonds_in_r2scan": {"O": {"3": 54, "4": 289, "5": 35}, "Sc": {"5": 50, "6": 171, "7": 31}}, "density_in_r2scan_rvv10_g_per_cm3": 3.82, "static_dielectric_constant_in_r2scan": 20.23, "electronic_dielectric_constant_in_r2scan": 4.37, "gap_in_hse06_ev": 5.48, "gap_in_r2scan_ev": 4.2, "cells_found_to_trap_one_hole_stably_with_nothing_added_in_hse06": "6 of 6", "level_of_that_hole_above_valence_edge_in_hse06_ev": {"mean": 0.9, "standard_deviation": 0.07, "sites": 6}, "cells_found_to_trap_one_electron_stably_with_nothing_added_in_hse06": "6 of 6", "level_of_that_electron_above_valence_edge_in_hse06_ev": {"mean": 4.99, "standard_deviation": 0.14, "sites": 6}}, "run_times": ["a batch of r²SCAN relaxations in our DFT code, 170 runs (105 atoms): 13 to 500 s each on 16 vCPUs (AMD EPYC, Intel Xeon).", "a batch of HSE06 relaxations in our DFT code, 52 runs (2 to 105 atoms): 22 to 354 s each on 16 vCPUs (AMD EPYC).", "a batch of HSE06 single points in our DFT code, 6 runs (105 atoms): 422 to 522 s each on 16 vCPUs (AMD EPYC)."]}